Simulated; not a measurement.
{"formula": "Ba3SeF3", "space_group": "R-3", "property": "refractive index and optical absorption", "method": {"name": "r²SCAN+rVV10 by independent particles, moved to HSE06's gap, without excitons, local fields, phonons or spin–orbit coupling", "program": "dft", "known_error": "In our tests on 54 crystals with direct gaps over 1.2 eV, it missed the refractive index measured below the gap by 3% on average, while Abbe numbers were about a quarter too high, and absorption near the edge was often only half the measured."}, "notes": ["Coordinates of k are in the reciprocal axes of the conventional cell."], "caution": "Some of these results are doubtful; see the notes after them.", "structure": {"cell": {"a": 7.73, "c": 22.329}, "sites": [["Ba", "18f", 0.0003, 0.3293, 0.088], ["Se", "6c", 0, 0, 0.3333], ["F", "18f", 0.0019, 0.6678, 0.4604]], "relaxed_in": "r²SCAN+rVV10", "starting_structure": "a calculated one from the Alexandria database"}, "values": {"refractive_index_at_long_wavelengths": 2.27, "electronic_permittivity": 5.15, "refractive_index_at_589_nm": 1.79, "refractive_index_at_589_nm_by_polarisation": {"across c": 1.9, "along c": 1.56}, "birefringence_at_long_wavelengths": 0.23, "birefringence_at_589_nm": 0.338, "abbe_number": null, "onset_of_direct_absorption_at_1_per_μm_eV": 1.03, "onset_above_band_gap_eV": 0.1, "onset_of_direct_absorption_at_10_per_μm_eV": 1.22, "direct_absorption_at_589_nm_per_μm": 25, "efficiency_of_an_ideal_solar_cell_0.5_μm_thick_by_direct_absorption_percent": 28.3}, "ground_state": {"method": "r²SCAN+rVV10", "program": "dft", "energy_above_hull_meV_per_atom": 65, "magnetic_order": "none"}, "notes_on_the_results": {"notes": ["Every transition is moved up by 0.48 eV, which makes the least direct gap 0.93 eV, as in HSE06. That is also its band gap.", "The transition across r²SCAN+rVV10's least direct gap, at the zone-boundary point k = (0, 0.5, 1), is forbidden or nearly so: its Kane energy 2|p|²/m is under 0.01 eV. No transition at that point up to 3.0 eV higher has a mean Kane energy of 1 eV.", "The polarisations' onsets lie close together: their spread, from where one reaches 1 per μm to where all do, is 0.04 eV.", "Up to 8 eV, the mean ε₂, smoothed by 0.1 eV, has 5 peaks, of which the lowest in energy and the most prominent are 5.2 at 1.3 eV, 3.5 at 2.0 eV, 2.7 at 5.2 eV and 4.9 at 7.6 eV.", "Light of 589 nm lies above the direct gap, so the index there is the real part of a complex one, which we haven't tested and which can change fast with the wavelength. The mean index doesn't rise from 656 nm to 486, where it is 2.35 and 1.63, so it has no Abbe number.", "Sunlight (AM1.5G) offers 51.6 mA/cm² above the band gap of 0.93 eV, of which a film 500 nm thick on a mirror, with no reflection at its front, absorbs 47.5. With only the radiative loss of a perfect absorber with that gap, a film's efficiency would be 28.3%. That is as uncertain as the absorption near the edge.", "The shift exceeds the gap that it corrects, so the strength of the absorption near the edge is uncertain.", "The onsets share the error of HSE06's gap. In our tests on 27 semiconductors to which it gave under 1 eV, HSE06 missed the measured gap by 0.2 eV on average.", "The remaining notes are on the crystal's structure and ground state.", "In r²SCAN+rVV10, a gap as narrow as this crystal's is often half the real one, or less."]}, "run_times": {"this_property": ["HSE06 single point with band energies (14 atoms, 50 k-points, bands at 3 k-points): 33 s on 16 vCPUs (AMD EPYC).", "r²SCAN+rVV10 single point with independent-particle optics (14 atoms, 98 k-points, 166 bands, k·p interpolation between the k-points): 25 s on 16 vCPUs (AMD EPYC).", "r²SCAN+rVV10 single point with independent-particle optics (14 atoms, 98 k-points, 1 k-point for the optics, 49 empty bands): 18 s on 16 vCPUs (AMD EPYC).", "Together these used 20 vCPU-minutes."]}}